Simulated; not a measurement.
{"formula": "CaLa5Mg4", "space_group": "P4/mmm", "property": "orbital make-up of the electronic states", "method": {"name": "r²SCAN, with Löwdin's projections of the states", "program": "our DFT code", "known_error": "In our tests on 61 crystals, our DFT code and VASP agreed within 0.05 eV on a centre and 1 point on a share nine times in ten, but another choice of orbitals often changes a share by 10 to 60% of itself, and typically moves a centre by 0.1 eV, or by 0.3 for an early metal's d and 0.7 for a metal's p."}, "notes": ["Our DFT code projects the states on free atoms' orbitals, made orthogonal by Löwdin's method, and our own script averages over energy, so counts and shares are approximate.", "A shell's centre is the mean energy of the middle 80% of its filled states, over all its element's atoms, and its marks are the means around their 10% and 90% points. Its count includes its share of the bonds, so a formally empty shell has one too.", "Energies are from the Fermi level, and states are counted down to −12 eV, or −17 for La 5d. A shell may have gaps between its marks, so its centre is a mean and needn't be a level. Weight in a distant band can pull a mark far out, and the centre too.", "Densities of states are of both spins, and are converged to about 5%, except beside narrow peaks and in dips. Those at the Fermi level are averaged over about 0.1 eV, so beside a steep edge they take in its tail.", "The rest of the states lies in shells that aren't named, such as most elements' outer s, or in no orbital, as between the atoms. Most metals' empty p shells aren't projected on, so their neighbours' counts and shares take in part of that weight.", "The empty d shell of Ca is projected on for the shares, and not for the counts.", "The d shells of Ca and La are wide enough to take in part of the neighbours' states, so their weight in the filled states and at the Fermi level can be too high.", "The f shell of La is empty in the free atom, so its count is mixed in from other states, and its weight in the filled states and at the Fermi level depends much on the projection."], "caution": "The crystal's structure or ground state is in some doubt; see the notes after the results.", "structure": {"cell": {"a": 3.991, "c": 20.997}, "sites": [["Ca", "1a", 0, 0, 0], ["La", "1d", 0.5, 0.5, 0.5], ["La", "2h", 0.5, 0.5, 0.1248], ["La", "2h", 0.5, 0.5, 0.3104], ["Mg", "2g", 0, 0, 0.2163], ["Mg", "2g", 0, 0, 0.4051]], "relaxed_in": "r²SCAN", "starting_structure": "a calculated one from the Alexandria database"}, "values": {"filled_shells": {"La 5d": {"electrons_per_atom": 2.7, "centre_eV": -1.01, "lower_mark_eV": -2.6, "upper_mark_eV": -0.2}, "La 4f": {"electrons_per_atom": 0.1, "centre_eV": -0.59, "lower_mark_eV": -1.7, "upper_mark_eV": -0.1}}, "states_at_the_fermi_level_per_eV_per_atom": 0.84, "mean_states_per_eV_per_atom_in_ranges_from_the_fermi_level": {"−1.5 to 0 eV": 0.98, "−0.3 to 0 eV": 0.96, "0 to 0.3 eV": 1.01, "0 to 1.5 eV": 1.26}, "shares_at_the_fermi_level_percent": {"La 5d": 72, "La 4f": 6, "Ca 3d": 4, "the rest": 18}, "states_at_the_fermi_level_per_eV_per_atom_of_its_element": {"Ca 3d": 0.34, "La 5d": 1.2, "La 4f": 0.11}}, "ground_state": {"method": "r²SCAN", "program": "our DFT code", "energy_above_hull_meV_per_atom": 16, "magnetic_order": "antiferromagnetic"}, "notes_on_the_results": {"notes": ["Within 1.5 eV of the Fermi level the density of states, per eV and atom and averaged over about 0.1 eV, is highest (2.37) at the upper end of that range. Within 1.5 eV of the Fermi level it is lowest (0.48) at the lower end of that range.", "The remaining notes are on the crystal's structure and ground state.", "Only some starts reach its moments, and DFT often gives such a metal moments that the real one lacks, so this one's may not be real."]}, "run_times": {"this_property": ["Our DFT code, r²SCAN single point with density of states, 4 runs (20 atoms, 243 k-points, 867-point k-mesh for the density of states, spin-polarised): 2.3 to 4.8 min each on 16 vCPUs (AMD EPYC), summing to 13 min.", "Of these, the runs added for the analysis of the shells (methods run: r²SCAN) used 1.9 vCPU-hours.", "Of these, the runs added for the analysis of the Fermi level (methods run: r²SCAN) used 98 vCPU-minutes.", "A calculation may also rest on runs that weren't added for it."]}}